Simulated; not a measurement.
{"film": "amorphous Ga–Zn oxide (Ga:Zn = 1:1)", "defect": "an added H₂ molecule", "series": "H₂ molecules in amorphous Ga–Zn oxide (Ga:Zn = 1:1), from site to site", "method": "Plane-wave PAW DFT in our DFT code, at the one k-point (¼, ¼, ¼) and at the film's own fixed lattice. r²SCAN found the structures, with the middle of a smooth cutoff at 330 eV in the searches and then at 540 eV. HSE06, DD-PBE0 and HISS are single points at those structures, at 510 eV. DD-PBE0 has 1/ε∞ = 0.306 of exact exchange, by the film's calculated ε∞, and HISS is a double range-separated hybrid. An even number of electrons was relaxed without spin, and then tested for a lower magnetic state in r²SCAN, but in the hybrids only at saddles with a narrow gap. \"HSE06, relaxed\" is no single point, but has each structure converged again in HSE06. At each charge DFT relaxed starting structures about the site, and for a full shell that stayed there a learned potential proposed more. The lowest form at the site was taken, which needn't be the lowest in the cell. Where hops were searched, it then settled, step by step, into any lower minimum that it reaches with its electrons kept, either over less than 0.2 eV or, if that minimum is no hop away, by a way no higher than its lowest hop. Values are for the settled form unless they say otherwise. Only intact H₂ was searched, and a split pair may lie lower. Its turning is treated as a harmonic vibration, which is crude in a wide void. A formation energy has the Fermi level at the conduction edge, counts O from ½O₂ and H from ½H₂ at rest, and has Kumagai and Oba's correction for a charge's images. A level (q/q′) is the Fermi level at which those charges tie. Levels are counted from the same method's conduction edge in the perfect cell, with its atoms at rest, so a negative one is in the gap and a positive one in the band. That edge is at Γ, from a 2×2×2 mesh. Electrons that spread over more than a quarter of the atoms are the band's, and give no value. Atoms' shares and charges, lengths and harmonic wavenumbers are r²SCAN's. A free energy adds the ideal gas and three modes for each atom that comes or goes, and no other change in the film's vibrations or edges. To see whether the glass itself had relaxed, each full shell's form was undone, with any missing O put back in the best of up to 25 holes. A form one hop away wasn't, and may include such a gain. It's the end of one of the lowest few hops, and others may end lower. In, Ga and Zn count as bonded to O within 2.65, 2.35 and 2.5 Å, and to H within 2.45, 2.2 and 2.25. A bond to O is broken or made if it passes that by 0.15 Å on both sides. Coordinates are in Å from the O, the vacant site, the H or the middle of two H.", "film's_making": "The film is modelled by 8 cubic, periodic and stoichiometric cells of 162 atoms, with no surface and no hydrogen of their own. A learned potential cooled each from a melt, at 10 K/ps from 1,900 to 700 K, at no pressure. r²SCAN relaxed the cells to zero pressure, though a cube keeps a shear stress of about 1 GPa, and aged them: it put a vacancy (neutral, and +2) or a proton at each O, or a hydride beside each metal atom, relaxed, undid that and relaxed again, and kept any form that was over 0.04 eV lower with no O–O or metal–metal bond. A wider search can still find lower ones. A sputtered or ALD film isn't made so, and its structure may differ.", "known_errors": "At 34 sites r²SCAN's search was repeated with twice the effort and another seed. Of their 60 forms, 49 kept their energy within 0.05 eV. Seven came out lower, by up to 0.4 eV (about 30% of r²SCAN's gap), and four higher, by up to 0.75. Forms in five compositions were relaxed again in cells eight times as large, in r²SCAN at the lower cutoff and with no new search. Some bare vacancies then gave their electrons to the band, and fell by 0.4 to 1.5 eV (30% of r²SCAN's gap or more), so the small cell can hold forms that a film wouldn't. They were all three neutral ones whose filled level lay within 0.3 eV of the conduction edge, three of 13 from there to 0.7, and seven of nine at +1 within 0.6, but none of 13 deeper forms. With electrons kept at the defect, 39 levels moved by 0.05 eV (root mean square; 4% of that gap), and 81 formation energies by 0.06, but 20 others, in which more than five atoms move over 0.5 Å, by 0.18 (15%). At the same structures, 16 r²SCAN levels differed in VASP by 0.04 eV, and 40 formation energies by 0.07 (root mean squares; 3 and 5% of the gap). From each method's conduction edge, 29 levels lay on average 0.57 eV higher in r²SCAN than in the RPA with G₀W₀'s edge, and 0.40 higher in HSE06 (19 and 14% of G₀W₀'s gap). DD-PBE0's and HISS's differed from the RPA's by 2 and 5% of it (root mean squares), though their gaps are 17% wider.", "lab_check": "We found no measured energy of H₂ in such a film, so that is unchecked. In crystalline ZnO, r²SCAN's harmonic H–H stretch was 1.4% under the one that measured lines imply.", "cell": {"atoms": "Ga36 Zn36 O90", "side_Å": 12.66, "film's_density_g/cm³": 5.17}, "site": "cell 6, site 73, an O that was chosen beside its cell's widest void", "cell's_gap_eV": {"r²SCAN": 1.76, "HSE06": 2.97, "DD-PBE0": 4.23, "HISS": 3.91, "HSE06, relaxed": 2.98}, "charges": [{"charge": "0", "starting_structures": "33, of which 4 went to another place or bonding", "hydrogen_is": "H₂", "hydrogen": [{"nearest_O_Å": 2.339, "other_H_Å": 0.748, "Bader_charge_e": -0.07}, {"nearest_O_Å": 2.077, "other_H_Å": 0.748, "Bader_charge_e": 0.04}], "from_the_chosen_site_Å": 2.71, "film's_change": {"furthest_move": "O by 0.06 Å"}, "atoms_within_3.5_Å_xyz": "H -0.05 -0.10 0.36; H 0.05 0.10 -0.36; O 0.34 -0.10 -2.40; Ga 1.09 2.22 0.70; O 2.26 1.22 -0.42; O -0.49 -1.66 2.04; Zn -2.14 1.62 -0.08; Ga -2.09 -1.37 1.05; Zn -1.48 -0.69 -2.18; O -0.53 2.70 0.03; O 0.73 1.37 2.28; O -1.79 -2.03 -0.70; O 1.28 -2.45 -0.67; O -2.72 0.34 1.23; Ga 1.58 -1.41 -2.20; Ga 0.34 -0.33 3.02; O -2.42 0.95 -1.88; Zn -0.34 -3.38 -0.58; Ga 3.44 -0.18 -0.17", "H's_wavenumbers_cm⁻¹": [4273, 647, 570, 519, 463, 281], "formation_energy_eV": {"r²SCAN": 0.27, "HSE06": 0.39, "DD-PBE0": 0.36, "HISS": 0.32, "HSE06, relaxed": 0.39}, "to_add_for_a_free_energy_eV": {"for its H, against 0.05 bar of H₂": {"100 °C": 0.63, "250 °C": 0.84, "400 °C": 1.06}}}], "note_on_the_runs": "A run of rough relaxations has up to four, with the time of all and the steps of the longest.", "run_times": ["rough r²SCAN relaxations of a search, in our DFT code, 11 runs (162 to 164 atoms): 56 to 1,264 s each on 4 vCPUs (AMD EPYC, Intel Xeon).", "relaxations with a learned potential, and not DFT (164 atoms): 5 s on one shared H100.", "r²SCAN relaxation and single point, in our DFT code, 2 runs (162 to 164 atoms): 198 to 550 s each on 8 vCPUs (AMD EPYC, Intel Xeon).", "single points in HSE06, DD-PBE0, HISS, with the search for lower states, in our DFT code, 2 runs (162 to 164 atoms): 50 to 62 s each on one H100.", "HSE06 relaxation and single point, in our DFT code, 2 runs (162 to 164 atoms): 20 to 26 s each on one H100.", "r²SCAN force constants by finite differences, in our DFT code (164 atoms): 460 s on 8 vCPUs (Intel Xeon).", "the molecule H₂ in each method, in our DFT code (2 atoms): 50 s on one H200.", "single points in r²SCAN, HSE06, DD-PBE0, HISS, with the search for lower states, in our DFT code (162 atoms): 131 s on one H100.", "single points in HSE06, with the search for lower states, in our DFT code (162 atoms): 38 s on one H100."]}